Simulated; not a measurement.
{"formula": "Ba2OIF", "space_group": "Cmme", "property": "relaxed structure and formation energy", "method": {"name": "r²SCAN+rVV10", "program": "dft"}, "notes": ["A learned potential took the relaxation's first steps, and DFT finished it. No distortion of lower symmetry was looked for, except any that an order of spins or orbitals brings, so the crystal may be unstable against one.", "The values with spin–orbit coupling rest on a further run, with no atom moved. All the others leave it out.", "The hull is built from a list of measured and predicted phases of these elements, in the same method. Most of those were relaxed by a learned potential and then loosely by DFT, which in a few left the potential's cell as it was.", "The formation energy is relative to bcc Ba, O₂ molecules, solid I₂ and F₂ molecules.", "The gap in r²SCAN+rVV10 is typically 20 to 30% too narrow, by our tests."], "structure": {"cell": {"a": 6.297, "b": 14.057, "c": 6.308}, "sites": [["Ba", "8m", 0, 0.0895, 0.2281], ["O", "4a", 0.25, 0, 0], ["I", "4g", 0, 0.25, 0.7464], ["F", "4b", 0.25, 0, 0.5]], "relaxed_in": "r²SCAN+rVV10", "before_relaxation": {"source": "a calculated one, made by putting other elements into a structure from the Materials Project or the Crystallography Open Database and relaxing it with the learned potential PET-OMat", "space_group": "Cmme", "cell": {"a": 6.42, "b": 14.637, "c": 6.459}, "sites": [["Ba", "8m", 0, 0.0869, 0.2266], ["O", "4a", 0.25, 0, 0], ["I", "4g", 0, 0.25, 0.7511], ["F", "4b", 0.25, 0, 0.5]]}}, "values": {"formation_energy_eV_per_atom": -3.135, "energy_above_hull_meV_per_atom": 0, "cohesive_energy_eV_per_atom": 5.06, "band_gap_eV": 3.94, "gap_is_direct": false, "least_direct_gap_eV": 4.01, "density_g_per_cm3": 5.19, "volume_Å3_per_atom": 27.92, "magnetic_order": "none", "formation_energy_with_spin_orbit_eV_per_atom": -3.13, "band_gap_with_spin_orbit_eV": 3.92, "least_direct_gap_with_spin_orbit_eV": 3.98, "dimensions_of_bonding": 3, "is_polar": false, "nearest_neighbours_Å": {"Ba–O": 2.48, "Ba–F": 2.65, "Ba–I": 3.78}, "neighbours": {"Ba": "2 O at 2.48 Å, 2 F at 2.65 Å, 4 I (1 at 3.78, 2 at 3.88 and 1 at 3.97 Å) and 1 Ba at 3.82 Å [BaO₂F₂I₄ square antiprism]", "O": "4 Ba at 2.48 Å", "I": "8 Ba (2 at 3.78, 4 at 3.88 and 2 at 3.97 Å)", "F": "4 Ba at 2.65 Å"}, "lowest_mixture_of_other_formulas": [{"formula": "Ba4O3I2", "space_group": "Ibam", "share_of_atoms": 0.45, "formation_energy_eV_per_atom": -2.658, "structure_is_from": "our own calculations"}, {"formula": "BaF2", "space_group": "Fm-3m", "share_of_atoms": 0.3, "formation_energy_eV_per_atom": -4.222, "structure_is_from": "the Materials Project"}, {"formula": "Ba2OI2", "space_group": "Ibam", "share_of_atoms": 0.25, "formation_energy_eV_per_atom": -2.505, "structure_is_from": "the Materials Project"}], "energy_above_that_mixture_meV_per_atom": -46}, "notes_on_the_results": {"notes": ["Through its 2 O, 4 I and 2 F, Ba shares faces with 5 Ba, edges with 8 Ba, and corners with 8 Ba.", "Another structure of this formula, one from Alexandria in space group C2/m, lies 39 meV per atom above the crystal.", "The relaxed crystal is itself among the listed phases, one from our own calculations.", "No moments survive from a start with parallel spins.", "The band gap is indirect, from the zone-boundary point k = (0, 0, 0.5) to the zone-boundary point k = (0, 1, 0). The least direct gap lies at Γ. Here k is in the reciprocal axes of the conventional cell."], "on_the_method": {"known_error": "On compounds with a large volume per atom in our tests, it missed measured formation enthalpies by 0.06 eV per atom and volumes by 1.7% on average. Its competing phases and elements may have used any of our builds. Put on one zero, their energies agreed within 0.13 meV per atom in nine of ten, but about one magnetic run in fifty ended in another state."}}, "run_times": {"relaxation_and_ground_state": ["r²SCAN+rVV10 single point, 3 runs (10 atoms): from 9 s (36 k-points) to 12 s (144 k-points) on 4 vCPUs (AMD EPYC), summing to 31 s.", "r²SCAN+rVV10 relaxation (10 atoms, 36 k-points, 6 steps): 16 s on 4 vCPUs (AMD EPYC).", "r²SCAN+rVV10 single point with band energies (10 atoms, 36 k-points, bands at 64 k-points): 9 s on 16 vCPUs (AMD EPYC).", "r²SCAN+rVV10 single point with band energies (10 atoms, 36 k-points, bands at 19 k-points): 13 s on 4 vCPUs (AMD EPYC).", "r²SCAN+rVV10+SOC single point with band energies (10 atoms, 36 k-points, bands at 11 k-points): 9 s on 16 vCPUs (AMD EPYC).", "Together these used 8.8 vCPU-minutes."]}}